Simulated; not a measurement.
{"series": "Ga on the Hf site of amorphous HfO₂ in a stack of amorphous HfO₂ on amorphous InGaZnO₄, by its depth at interface 2, amorphous InGaZnO₄ over amorphous HfO₂", "what_changes": "its depth, and with it the local bonds and strain, and the potential of any built-in field, which in a glass is an accident of this small cell", "about": "These values are gathered from the members' own records, and the series may have further members that aren't given here. A pair of members is compared in the methods that have both. The methods disagree on it if two put it in opposite orders, each by more than any stated margin, and it's otherwise too close to tell if one is within that margin. Signs are counted likewise. A percentage is null where the mean size is within the margin. Agreement between methods doesn't show that they're right.", "quantities": [{"quantity": "the level +1/0, in eV over the valence edge of amorphous InGaZnO₄", "methods_and_checks": ["Plane-wave PAW DFT, with waves that fade out about a cutoff of 510 eV and end at 561, the one k-point (¼, ¼, ¼) and 0.01 eV of Gaussian smearing. The meta-GGA r²SCAN and the screened hybrid HSE06 each relaxed all the atoms, at a fixed lattice. Each cell is a periodic stack of 200 to 350 atoms or so, and a charge's images are corrected for in a model of layered dielectrics. Each charge has the lowest form that a search found near that site with the charge kept at the defect. Where a level lies outside the stack's gap, one of its charges is only metastable, and may lie several eV over a form that gives its carrier to the bands. A layer's band edges are calculated apart, in the same functional on a k-mesh, and lined up by the potential at its inner atoms. They are the bulk material's, and lack a thin layer's confinement, though a monolayer's are those of the lone sheet. A crystal's have r²SCAN's shift from spin–orbit coupling, which nothing else has, and a glass's lie in the tails of its bands. Against 10 measured levels of dangling bonds at Si and SiC under SiO₂, HSE06 was 0.58 eV off on average (28% of the gap). That failed our check, as it did no better between like cases than predicting no change. On Si its +1/0 levels were on average 0.31 eV too low (28%), and its 0/−1 levels 0.13 eV too high (12%). On SiC those of a C adatom over a second-layer C, which may not be the measured centre, were 2.01 eV too high (62%). Against 46 measured levels of main-group defects in bulk crystals, placed in the middle of such stacks' channels, HSE06 gave a value for 43, and was 0.13 eV off on average (7% of the gap). That missed our marks, but beat predicting no change between like cases. Against 24 measured levels of transition metals placed likewise, HSE06 was 0.18 eV off on average (13% of the gap). That passed our check. Against 9 measured levels in insulators, which are less surely assigned, HSE06 gave a value for 7, and was 0.54 eV off on average (8% of the insulator's calculated gap), mostly too low. That missed our marks, but beat predicting no change between like cases. Against 36 measured valence offsets at insulators, HSE06 was 0.73 eV off on average (36% of their size), mostly too low. That missed our marks, but beat predicting no change between like cases. HSE06's isotropic hyperfine couplings were a median of 22% from 9 measured ones. That missed our marks, but beat predicting no change between like cases."], "members": [{"member": "5.9 Å into the amorphous HfO₂ from interface 2, amorphous InGaZnO₄ over amorphous HfO₂ (at Hf153, which was bonded to seven O)", "note": "In HSE06 these two charges are never the lowest together. In HSE06's charge +1 the stack's own anions have bonded to each other (O184–O202), which takes two holes. A level that makes such a bond may be the stack's own, and the search reaches it beside only some defects.", "HSE06": 2.05, "HISS": 2.64, "TASK": 0.88, "r²SCAN": 0.91}, {"member": "2.0 Å into the amorphous HfO₂ from interface 2, amorphous InGaZnO₄ over amorphous HfO₂ (at Hf151, which was bonded to six O)", "note": "In HSE06 these two charges are never the lowest together. In HSE06's charge +1 the stack's own anions have bonded to each other (O100–O258), which takes two holes. A level that makes such a bond may be the stack's own, and the search reaches it beside only some defects. A cell of twice the area moves HSE06's energy of charge +1 by +0.35 eV, so the values aren't converged to better than that.", "HSE06": 2.11, "HISS": 2.79, "TASK": 0.76}, {"member": "1.7 Å into the amorphous HfO₂ from interface 2, amorphous InGaZnO₄ over amorphous HfO₂ (at Hf149, which was bonded to six O)", "note": "In HSE06 these two charges are never the lowest together. In HSE06's charge +1 the stack's own anions have bonded to each other (O108–O183), which takes two holes. A level that makes such a bond may be the stack's own, and the search reaches it beside only some defects.", "HSE06": 2.17, "HISS": 2.76, "TASK": 1.03, "r²SCAN": 1.01}, {"member": "0.6 Å into the amorphous HfO₂ from interface 2, amorphous InGaZnO₄ over amorphous HfO₂ (at Hf155, which was bonded to eight O)", "note": "In HSE06 these two charges are never the lowest together. In HSE06's charge +1 the stack's own anions have bonded to each other (O238–O256), which takes two holes. A level that makes such a bond may be the stack's own, and the search reaches it beside only some defects.", "HSE06": 1.72, "HISS": 2.27, "TASK": 0.57, "r²SCAN": 0.6}], "agreement": {"margin": 0.05, "HISS against HSE06": {"on_each_member's_sign": {"agree": 4, "disagree": 0}, "on_each_pair's_order": {"agree": 5, "disagree": 0, "too_close_to_tell": 1}, "mean_difference": 0.603, "mean_absolute_difference_as_percent_of_the_mean_size": 29.9, "mean_absolute_difference_in_changes_between_members_as_percent_of_their_mean_size": 27.7}, "TASK against HSE06": {"on_each_member's_sign": {"agree": 4, "disagree": 0}, "on_each_pair's_order": {"agree": 5, "disagree": 1}, "mean_difference": -1.2, "mean_absolute_difference_as_percent_of_the_mean_size": 59.8, "mean_absolute_difference_in_changes_between_members_as_percent_of_their_mean_size": 46.1}, "r²SCAN against HSE06": {"on_each_member's_sign": {"agree": 3, "disagree": 0}, "on_each_pair's_order": {"agree": 3, "disagree": 0}, "mean_difference": -1.14, "mean_absolute_difference_as_percent_of_the_mean_size": 57.6, "mean_absolute_difference_in_changes_between_members_as_percent_of_their_mean_size": 8.9}}}, {"quantity": "the level +1/−1, in eV over the valence edge of amorphous InGaZnO₄", "methods_and_checks": ["Plane-wave PAW DFT, with waves that fade out about a cutoff of 510 eV and end at 561, the one k-point (¼, ¼, ¼) and 0.01 eV of Gaussian smearing. The meta-GGA r²SCAN and the screened hybrid HSE06 each relaxed all the atoms, at a fixed lattice. Each cell is a periodic stack of 200 to 350 atoms or so, and a charge's images are corrected for in a model of layered dielectrics. Each charge has the lowest form that a search found near that site with the charge kept at the defect. Where a level lies outside the stack's gap, one of its charges is only metastable, and may lie several eV over a form that gives its carrier to the bands. A layer's band edges are calculated apart, in the same functional on a k-mesh, and lined up by the potential at its inner atoms. They are the bulk material's, and lack a thin layer's confinement, though a monolayer's are those of the lone sheet. A crystal's have r²SCAN's shift from spin–orbit coupling, which nothing else has, and a glass's lie in the tails of its bands. Against 10 measured levels of dangling bonds at Si and SiC under SiO₂, HSE06 was 0.58 eV off on average (28% of the gap). That failed our check, as it did no better between like cases than predicting no change. On Si its +1/0 levels were on average 0.31 eV too low (28%), and its 0/−1 levels 0.13 eV too high (12%). On SiC those of a C adatom over a second-layer C, which may not be the measured centre, were 2.01 eV too high (62%). Against 46 measured levels of main-group defects in bulk crystals, placed in the middle of such stacks' channels, HSE06 gave a value for 43, and was 0.13 eV off on average (7% of the gap). That missed our marks, but beat predicting no change between like cases. Against 24 measured levels of transition metals placed likewise, HSE06 was 0.18 eV off on average (13% of the gap). That passed our check. Against 9 measured levels in insulators, which are less surely assigned, HSE06 gave a value for 7, and was 0.54 eV off on average (8% of the insulator's calculated gap), mostly too low. That missed our marks, but beat predicting no change between like cases. Against 36 measured valence offsets at insulators, HSE06 was 0.73 eV off on average (36% of their size), mostly too low. That missed our marks, but beat predicting no change between like cases. HSE06's isotropic hyperfine couplings were a median of 22% from 9 measured ones. That missed our marks, but beat predicting no change between like cases."], "members": [{"member": "5.9 Å into the amorphous HfO₂ from interface 2, amorphous InGaZnO₄ over amorphous HfO₂ (at Hf153, which was bonded to seven O)", "note": "In HSE06's charge +1 the stack's own anions have bonded to each other (O184–O202), which takes two holes. A level that makes such a bond may be the stack's own, and the search reaches it beside only some defects.", "HSE06": 1.57, "HISS": 2.05, "TASK": 0.52, "r²SCAN": 0.63}, {"member": "2.0 Å into the amorphous HfO₂ from interface 2, amorphous InGaZnO₄ over amorphous HfO₂ (at Hf151, which was bonded to six O)", "note": "In HSE06's charge +1 the stack's own anions have bonded to each other (O100–O258), which takes two holes. A level that makes such a bond may be the stack's own, and the search reaches it beside only some defects. A cell of twice the area moves HSE06's energy of charge +1 by +0.35 eV, so the values aren't converged to better than that.", "HSE06": 1.55, "HISS": 2.08, "TASK": 0.38}, {"member": "1.7 Å into the amorphous HfO₂ from interface 2, amorphous InGaZnO₄ over amorphous HfO₂ (at Hf149, which was bonded to six O)", "note": "In HSE06's charge +1 the stack's own anions have bonded to each other (O108–O183), which takes two holes. A level that makes such a bond may be the stack's own, and the search reaches it beside only some defects.", "HSE06": 1.87, "HISS": 2.37, "TASK": 0.88, "r²SCAN": 0.92}, {"member": "0.6 Å into the amorphous HfO₂ from interface 2, amorphous InGaZnO₄ over amorphous HfO₂ (at Hf155, which was bonded to eight O)", "note": "In HSE06's charge +1 the stack's own anions have bonded to each other (O238–O256), which takes two holes. A level that makes such a bond may be the stack's own, and the search reaches it beside only some defects.", "HSE06": 1.58, "HISS": 2.04, "TASK": 0.62, "r²SCAN": 0.67}], "agreement": {"margin": 0.05, "HISS against HSE06": {"on_each_member's_sign": {"agree": 4, "disagree": 0}, "on_each_pair's_order": {"agree": 3, "disagree": 0, "too_close_to_tell": 3}, "mean_difference": 0.492, "mean_absolute_difference_as_percent_of_the_mean_size": 30.0, "mean_absolute_difference_in_changes_between_members_as_percent_of_their_mean_size": 23.7}, "TASK against HSE06": {"on_each_member's_sign": {"agree": 4, "disagree": 0}, "on_each_pair's_order": {"agree": 3, "disagree": 0, "too_close_to_tell": 3}, "mean_difference": -1.04, "mean_absolute_difference_as_percent_of_the_mean_size": 63.5, "mean_absolute_difference_in_changes_between_members_as_percent_of_their_mean_size": 71.1}, "r²SCAN against HSE06": {"on_each_member's_sign": {"agree": 3, "disagree": 0}, "on_each_pair's_order": {"agree": 2, "disagree": 0, "too_close_to_tell": 1}, "mean_difference": -0.933, "mean_absolute_difference_as_percent_of_the_mean_size": 55.8, "mean_absolute_difference_in_changes_between_members_as_percent_of_their_mean_size": 13.3}}}, {"quantity": "the level 0/−1, in eV over the valence edge of amorphous InGaZnO₄", "methods_and_checks": ["Plane-wave PAW DFT, with waves that fade out about a cutoff of 510 eV and end at 561, the one k-point (¼, ¼, ¼) and 0.01 eV of Gaussian smearing. The meta-GGA r²SCAN and the screened hybrid HSE06 each relaxed all the atoms, at a fixed lattice. Each cell is a periodic stack of 200 to 350 atoms or so, and a charge's images are corrected for in a model of layered dielectrics. Each charge has the lowest form that a search found near that site with the charge kept at the defect. Where a level lies outside the stack's gap, one of its charges is only metastable, and may lie several eV over a form that gives its carrier to the bands. A layer's band edges are calculated apart, in the same functional on a k-mesh, and lined up by the potential at its inner atoms. They are the bulk material's, and lack a thin layer's confinement, though a monolayer's are those of the lone sheet. A crystal's have r²SCAN's shift from spin–orbit coupling, which nothing else has, and a glass's lie in the tails of its bands. Against 10 measured levels of dangling bonds at Si and SiC under SiO₂, HSE06 was 0.58 eV off on average (28% of the gap). That failed our check, as it did no better between like cases than predicting no change. On Si its +1/0 levels were on average 0.31 eV too low (28%), and its 0/−1 levels 0.13 eV too high (12%). On SiC those of a C adatom over a second-layer C, which may not be the measured centre, were 2.01 eV too high (62%). Against 46 measured levels of main-group defects in bulk crystals, placed in the middle of such stacks' channels, HSE06 gave a value for 43, and was 0.13 eV off on average (7% of the gap). That missed our marks, but beat predicting no change between like cases. Against 24 measured levels of transition metals placed likewise, HSE06 was 0.18 eV off on average (13% of the gap). That passed our check. Against 9 measured levels in insulators, which are less surely assigned, HSE06 gave a value for 7, and was 0.54 eV off on average (8% of the insulator's calculated gap), mostly too low. That missed our marks, but beat predicting no change between like cases. Against 36 measured valence offsets at insulators, HSE06 was 0.73 eV off on average (36% of their size), mostly too low. That missed our marks, but beat predicting no change between like cases. HSE06's isotropic hyperfine couplings were a median of 22% from 9 measured ones. That missed our marks, but beat predicting no change between like cases."], "members": [{"member": "5.9 Å into the amorphous HfO₂ from interface 2, amorphous InGaZnO₄ over amorphous HfO₂ (at Hf153, which was bonded to seven O)", "note": "In HSE06 these two charges are never the lowest together. In HSE06's charge +1 the stack's own anions have bonded to each other (O184–O202), which takes two holes. A level that makes such a bond may be the stack's own, and the search reaches it beside only some defects.", "HSE06": 1.08, "HISS": 1.46, "TASK": 0.17, "r²SCAN": 0.36}, {"member": "2.0 Å into the amorphous HfO₂ from interface 2, amorphous InGaZnO₄ over amorphous HfO₂ (at Hf151, which was bonded to six O)", "note": "In HSE06 these two charges are never the lowest together. In HSE06's charge +1 the stack's own anions have bonded to each other (O100–O258), which takes two holes. A level that makes such a bond may be the stack's own, and the search reaches it beside only some defects. A cell of twice the area moves HSE06's energy of charge +1 by +0.35 eV, so the values aren't converged to better than that.", "HSE06": 1.0, "HISS": 1.37, "TASK": 0.0}, {"member": "1.7 Å into the amorphous HfO₂ from interface 2, amorphous InGaZnO₄ over amorphous HfO₂ (at Hf149, which was bonded to six O)", "note": "In HSE06 these two charges are never the lowest together. In HSE06's charge +1 the stack's own anions have bonded to each other (O108–O183), which takes two holes. A level that makes such a bond may be the stack's own, and the search reaches it beside only some defects.", "HSE06": 1.57, "HISS": 1.98, "TASK": 0.72, "r²SCAN": 0.82}, {"member": "0.6 Å into the amorphous HfO₂ from interface 2, amorphous InGaZnO₄ over amorphous HfO₂ (at Hf155, which was bonded to eight O)", "note": "In HSE06 these two charges are never the lowest together. In HSE06's charge +1 the stack's own anions have bonded to each other (O238–O256), which takes two holes. A level that makes such a bond may be the stack's own, and the search reaches it beside only some defects.", "HSE06": 1.45, "HISS": 1.81, "TASK": 0.68, "r²SCAN": 0.73}], "agreement": {"margin": 0.05, "HISS against HSE06": {"on_each_member's_sign": {"agree": 4, "disagree": 0}, "on_each_pair's_order": {"agree": 6, "disagree": 0}, "mean_difference": 0.38, "mean_absolute_difference_as_percent_of_the_mean_size": 29.8, "mean_absolute_difference_in_changes_between_members_as_percent_of_their_mean_size": 7.7}, "TASK against HSE06": {"on_each_member's_sign": {"agree": 3, "disagree": 0, "too_close_to_tell": 1}, "on_each_pair's_order": {"agree": 5, "disagree": 0, "too_close_to_tell": 1}, "mean_difference": -0.883, "mean_absolute_difference_as_percent_of_the_mean_size": 69.2, "mean_absolute_difference_in_changes_between_members_as_percent_of_their_mean_size": 36.1}, "r²SCAN against HSE06": {"on_each_member's_sign": {"agree": 3, "disagree": 0}, "on_each_pair's_order": {"agree": 3, "disagree": 0}, "mean_difference": -0.73, "mean_absolute_difference_as_percent_of_the_mean_size": 53.4, "mean_absolute_difference_in_changes_between_members_as_percent_of_their_mean_size": 6.1}}}, {"quantity": "the formation energy of charge +1, in eV, with atoms exchanged with their elements and the Fermi level at the valence edge of amorphous InGaZnO₄", "methods_and_checks": ["Plane-wave PAW DFT, with waves that fade out about a cutoff of 510 eV and end at 561, the one k-point (¼, ¼, ¼) and 0.01 eV of Gaussian smearing. The meta-GGA r²SCAN and the screened hybrid HSE06 each relaxed all the atoms, at a fixed lattice. Each cell is a periodic stack of 200 to 350 atoms or so, and a charge's images are corrected for in a model of layered dielectrics. Each charge has the lowest form that a search found near that site with the charge kept at the defect. Where a level lies outside the stack's gap, one of its charges is only metastable, and may lie several eV over a form that gives its carrier to the bands. A layer's band edges are calculated apart, in the same functional on a k-mesh, and lined up by the potential at its inner atoms. They are the bulk material's, and lack a thin layer's confinement, though a monolayer's are those of the lone sheet. A crystal's have r²SCAN's shift from spin–orbit coupling, which nothing else has, and a glass's lie in the tails of its bands. Against 10 measured levels of dangling bonds at Si and SiC under SiO₂, HSE06 was 0.58 eV off on average (28% of the gap). That failed our check, as it did no better between like cases than predicting no change. On Si its +1/0 levels were on average 0.31 eV too low (28%), and its 0/−1 levels 0.13 eV too high (12%). On SiC those of a C adatom over a second-layer C, which may not be the measured centre, were 2.01 eV too high (62%). Against 46 measured levels of main-group defects in bulk crystals, placed in the middle of such stacks' channels, HSE06 gave a value for 43, and was 0.13 eV off on average (7% of the gap). That missed our marks, but beat predicting no change between like cases. Against 24 measured levels of transition metals placed likewise, HSE06 was 0.18 eV off on average (13% of the gap). That passed our check. Against 9 measured levels in insulators, which are less surely assigned, HSE06 gave a value for 7, and was 0.54 eV off on average (8% of the insulator's calculated gap), mostly too low. That missed our marks, but beat predicting no change between like cases. Against 36 measured valence offsets at insulators, HSE06 was 0.73 eV off on average (36% of their size), mostly too low. That missed our marks, but beat predicting no change between like cases. HSE06's isotropic hyperfine couplings were a median of 22% from 9 measured ones. That missed our marks, but beat predicting no change between like cases."], "members": [{"member": "5.9 Å into the amorphous HfO₂ from interface 2, amorphous InGaZnO₄ over amorphous HfO₂ (at Hf153, which was bonded to seven O)", "note": "In HSE06's charge +1 the stack's own anions have bonded to each other (O184–O202), which takes two holes. A level that makes such a bond may be the stack's own, and the search reaches it beside only some defects.", "HSE06": 5.3, "HISS": 5.2, "r²SCAN": 6.37}, {"member": "2.0 Å into the amorphous HfO₂ from interface 2, amorphous InGaZnO₄ over amorphous HfO₂ (at Hf151, which was bonded to six O)", "note": "In HSE06's charge +1 the stack's own anions have bonded to each other (O100–O258), which takes two holes. A level that makes such a bond may be the stack's own, and the search reaches it beside only some defects. A cell of twice the area moves HSE06's energy of charge +1 by +0.35 eV, so the values aren't converged to better than that.", "HSE06": 5.24, "HISS": 4.95}, {"member": "1.7 Å into the amorphous HfO₂ from interface 2, amorphous InGaZnO₄ over amorphous HfO₂ (at Hf149, which was bonded to six O)", "note": "In HSE06's charge +1 the stack's own anions have bonded to each other (O108–O183), which takes two holes. A level that makes such a bond may be the stack's own, and the search reaches it beside only some defects.", "HSE06": 4.82, "HISS": 4.71, "r²SCAN": 5.95}, {"member": "0.6 Å into the amorphous HfO₂ from interface 2, amorphous InGaZnO₄ over amorphous HfO₂ (at Hf155, which was bonded to eight O)", "note": "In HSE06's charge +1 the stack's own anions have bonded to each other (O238–O256), which takes two holes. A level that makes such a bond may be the stack's own, and the search reaches it beside only some defects.", "HSE06": 5.56, "HISS": 5.46, "r²SCAN": 6.63}], "agreement": {"margin": 0.05, "all methods": {"on_each_member's_sign": {"agree": 4, "disagree": 0}, "on_each_pair's_order": {"agree": 6, "disagree": 0}}, "HISS against HSE06": {"on_each_member's_sign": {"agree": 4, "disagree": 0}, "on_each_pair's_order": {"agree": 6, "disagree": 0}, "mean_difference": -0.15, "mean_absolute_difference_as_percent_of_the_mean_size": 2.9, "mean_absolute_difference_in_changes_between_members_as_percent_of_their_mean_size": 25.4}, "r²SCAN against HSE06": {"on_each_member's_sign": {"agree": 3, "disagree": 0}, "on_each_pair's_order": {"agree": 3, "disagree": 0}, "mean_difference": 1.09, "mean_absolute_difference_as_percent_of_the_mean_size": 20.9, "mean_absolute_difference_in_changes_between_members_as_percent_of_their_mean_size": 8.1}}}, {"quantity": "the formation energy of charge 0, in eV, with atoms exchanged with their elements", "methods_and_checks": ["Plane-wave PAW DFT, with waves that fade out about a cutoff of 510 eV and end at 561, the one k-point (¼, ¼, ¼) and 0.01 eV of Gaussian smearing. The meta-GGA r²SCAN and the screened hybrid HSE06 each relaxed all the atoms, at a fixed lattice. Each cell is a periodic stack of 200 to 350 atoms or so, and a charge's images are corrected for in a model of layered dielectrics. Each charge has the lowest form that a search found near that site with the charge kept at the defect. Where a level lies outside the stack's gap, one of its charges is only metastable, and may lie several eV over a form that gives its carrier to the bands. A layer's band edges are calculated apart, in the same functional on a k-mesh, and lined up by the potential at its inner atoms. They are the bulk material's, and lack a thin layer's confinement, though a monolayer's are those of the lone sheet. A crystal's have r²SCAN's shift from spin–orbit coupling, which nothing else has, and a glass's lie in the tails of its bands. Against 10 measured levels of dangling bonds at Si and SiC under SiO₂, HSE06 was 0.58 eV off on average (28% of the gap). That failed our check, as it did no better between like cases than predicting no change. On Si its +1/0 levels were on average 0.31 eV too low (28%), and its 0/−1 levels 0.13 eV too high (12%). On SiC those of a C adatom over a second-layer C, which may not be the measured centre, were 2.01 eV too high (62%). Against 46 measured levels of main-group defects in bulk crystals, placed in the middle of such stacks' channels, HSE06 gave a value for 43, and was 0.13 eV off on average (7% of the gap). That missed our marks, but beat predicting no change between like cases. Against 24 measured levels of transition metals placed likewise, HSE06 was 0.18 eV off on average (13% of the gap). That passed our check. Against 9 measured levels in insulators, which are less surely assigned, HSE06 gave a value for 7, and was 0.54 eV off on average (8% of the insulator's calculated gap), mostly too low. That missed our marks, but beat predicting no change between like cases. Against 36 measured valence offsets at insulators, HSE06 was 0.73 eV off on average (36% of their size), mostly too low. That missed our marks, but beat predicting no change between like cases. HSE06's isotropic hyperfine couplings were a median of 22% from 9 measured ones. That missed our marks, but beat predicting no change between like cases."], "members": [{"member": "5.9 Å into the amorphous HfO₂ from interface 2, amorphous InGaZnO₄ over amorphous HfO₂ (at Hf153, which was bonded to seven O)", "note": "In HSE06's charge +1 the stack's own anions have bonded to each other (O184–O202), which takes two holes. A level that makes such a bond may be the stack's own, and the search reaches it beside only some defects.", "HSE06": 7.35, "HISS": 7.85, "r²SCAN": 7.28}, {"member": "2.0 Å into the amorphous HfO₂ from interface 2, amorphous InGaZnO₄ over amorphous HfO₂ (at Hf151, which was bonded to six O)", "note": "In HSE06's charge +1 the stack's own anions have bonded to each other (O100–O258), which takes two holes. A level that makes such a bond may be the stack's own, and the search reaches it beside only some defects. A cell of twice the area moves HSE06's energy of charge +1 by +0.35 eV, so the values aren't converged to better than that.", "HSE06": 7.35, "HISS": 7.74}, {"member": "1.7 Å into the amorphous HfO₂ from interface 2, amorphous InGaZnO₄ over amorphous HfO₂ (at Hf149, which was bonded to six O)", "note": "In HSE06's charge +1 the stack's own anions have bonded to each other (O108–O183), which takes two holes. A level that makes such a bond may be the stack's own, and the search reaches it beside only some defects.", "HSE06": 7.0, "HISS": 7.47, "r²SCAN": 6.96}, {"member": "0.6 Å into the amorphous HfO₂ from interface 2, amorphous InGaZnO₄ over amorphous HfO₂ (at Hf155, which was bonded to eight O)", "note": "In HSE06's charge +1 the stack's own anions have bonded to each other (O238–O256), which takes two holes. A level that makes such a bond may be the stack's own, and the search reaches it beside only some defects.", "HSE06": 7.28, "HISS": 7.73, "r²SCAN": 7.24}], "agreement": {"margin": 0.05, "all methods": {"on_each_member's_sign": {"agree": 4, "disagree": 0}, "on_each_pair's_order": {"agree": 3, "disagree": 0, "too_close_to_tell": 3}}, "HISS against HSE06": {"on_each_member's_sign": {"agree": 4, "disagree": 0}, "on_each_pair's_order": {"agree": 4, "disagree": 0, "too_close_to_tell": 2}, "mean_difference": 0.453, "mean_absolute_difference_as_percent_of_the_mean_size": 6.2, "mean_absolute_difference_in_changes_between_members_as_percent_of_their_mean_size": 31.2}, "r²SCAN against HSE06": {"on_each_member's_sign": {"agree": 3, "disagree": 0}, "on_each_pair's_order": {"agree": 2, "disagree": 0, "too_close_to_tell": 1}, "mean_difference": -0.05, "mean_absolute_difference_as_percent_of_the_mean_size": 0.7, "mean_absolute_difference_in_changes_between_members_as_percent_of_their_mean_size": 8.6}}}, {"quantity": "the formation energy of charge −1, in eV, with atoms exchanged with their elements and the Fermi level at the valence edge of amorphous InGaZnO₄", "methods_and_checks": ["Plane-wave PAW DFT, with waves that fade out about a cutoff of 510 eV and end at 561, the one k-point (¼, ¼, ¼) and 0.01 eV of Gaussian smearing. The meta-GGA r²SCAN and the screened hybrid HSE06 each relaxed all the atoms, at a fixed lattice. Each cell is a periodic stack of 200 to 350 atoms or so, and a charge's images are corrected for in a model of layered dielectrics. Each charge has the lowest form that a search found near that site with the charge kept at the defect. Where a level lies outside the stack's gap, one of its charges is only metastable, and may lie several eV over a form that gives its carrier to the bands. A layer's band edges are calculated apart, in the same functional on a k-mesh, and lined up by the potential at its inner atoms. They are the bulk material's, and lack a thin layer's confinement, though a monolayer's are those of the lone sheet. A crystal's have r²SCAN's shift from spin–orbit coupling, which nothing else has, and a glass's lie in the tails of its bands. Against 10 measured levels of dangling bonds at Si and SiC under SiO₂, HSE06 was 0.58 eV off on average (28% of the gap). That failed our check, as it did no better between like cases than predicting no change. On Si its +1/0 levels were on average 0.31 eV too low (28%), and its 0/−1 levels 0.13 eV too high (12%). On SiC those of a C adatom over a second-layer C, which may not be the measured centre, were 2.01 eV too high (62%). Against 46 measured levels of main-group defects in bulk crystals, placed in the middle of such stacks' channels, HSE06 gave a value for 43, and was 0.13 eV off on average (7% of the gap). That missed our marks, but beat predicting no change between like cases. Against 24 measured levels of transition metals placed likewise, HSE06 was 0.18 eV off on average (13% of the gap). That passed our check. Against 9 measured levels in insulators, which are less surely assigned, HSE06 gave a value for 7, and was 0.54 eV off on average (8% of the insulator's calculated gap), mostly too low. That missed our marks, but beat predicting no change between like cases. Against 36 measured valence offsets at insulators, HSE06 was 0.73 eV off on average (36% of their size), mostly too low. That missed our marks, but beat predicting no change between like cases. HSE06's isotropic hyperfine couplings were a median of 22% from 9 measured ones. That missed our marks, but beat predicting no change between like cases."], "members": [{"member": "5.9 Å into the amorphous HfO₂ from interface 2, amorphous InGaZnO₄ over amorphous HfO₂ (at Hf153, which was bonded to seven O)", "note": "In HSE06's charge +1 the stack's own anions have bonded to each other (O184–O202), which takes two holes. A level that makes such a bond may be the stack's own, and the search reaches it beside only some defects.", "HSE06": 8.43, "HISS": 9.3, "r²SCAN": 7.64}, {"member": "2.0 Å into the amorphous HfO₂ from interface 2, amorphous InGaZnO₄ over amorphous HfO₂ (at Hf151, which was bonded to six O)", "note": "In HSE06's charge +1 the stack's own anions have bonded to each other (O100–O258), which takes two holes. A level that makes such a bond may be the stack's own, and the search reaches it beside only some defects. A cell of twice the area moves HSE06's energy of charge +1 by +0.35 eV, so the values aren't converged to better than that.", "HSE06": 8.35, "HISS": 9.11, "r²SCAN": 7.63}, {"member": "1.7 Å into the amorphous HfO₂ from interface 2, amorphous InGaZnO₄ over amorphous HfO₂ (at Hf149, which was bonded to six O)", "note": "In HSE06's charge +1 the stack's own anions have bonded to each other (O108–O183), which takes two holes. A level that makes such a bond may be the stack's own, and the search reaches it beside only some defects.", "HSE06": 8.57, "HISS": 9.44, "r²SCAN": 7.78}, {"member": "0.6 Å into the amorphous HfO₂ from interface 2, amorphous InGaZnO₄ over amorphous HfO₂ (at Hf155, which was bonded to eight O)", "note": "In HSE06's charge +1 the stack's own anions have bonded to each other (O238–O256), which takes two holes. A level that makes such a bond may be the stack's own, and the search reaches it beside only some defects.", "HSE06": 8.73, "HISS": 9.54, "r²SCAN": 7.97}], "agreement": {"margin": 0.05, "all methods": {"on_each_member's_sign": {"agree": 4, "disagree": 0}, "on_each_pair's_order": {"agree": 5, "disagree": 0, "too_close_to_tell": 1}}, "HISS against HSE06": {"on_each_member's_sign": {"agree": 4, "disagree": 0}, "on_each_pair's_order": {"agree": 6, "disagree": 0}, "mean_difference": 0.827, "mean_absolute_difference_as_percent_of_the_mean_size": 9.7, "mean_absolute_difference_in_changes_between_members_as_percent_of_their_mean_size": 30.5}, "r²SCAN against HSE06": {"on_each_member's_sign": {"agree": 4, "disagree": 0}, "on_each_pair's_order": {"agree": 5, "disagree": 0, "too_close_to_tell": 1}, "mean_difference": -0.765, "mean_absolute_difference_as_percent_of_the_mean_size": 9.0, "mean_absolute_difference_in_changes_between_members_as_percent_of_their_mean_size": 18.7}}}]}